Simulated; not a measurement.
{"step": "CH3CH2C(O)CCHC* + O* → CH3CHC(O)CCHC* + OH*", "face": "Mo(110)", "about": "Part of a network of reactions for the thermal atomic layer deposition of Mo on itself. The slab was cut from the crystal at rev-vdW-DF2's lattice (a = 3.149 Å), and is 6.7 Å thick, with its lowest 50% of atoms held. In rev-vdW-DF2's tests of this slab with Cl, CO and an adatom, a finer k-mesh than the energies' moved an energy of adsorption by up to 0.03 eV (1.5%), a wider cell (where the site was the same) by 0.02 eV (0.8%), and more held layers by 0.02 eV (0.9%), where the percentages are of those energies' mean size. ", "method": "Plane-wave PAW DFT in our DFT code. rev-vdW-DF2 made the structures and vibrations, from starts that learned potentials proposed, and r²SCAN+rVV10, optB88-vdW and RPBE are single points on those structures. optB88-vdW is close kin to rev-vdW-DF2, so their agreement shows little, and RPBE has no dispersion, so it binds large fragments too weakly. A star marks what is adsorbed. Each fragment is alone in its cell on a clean face, where a film that grows is crowded and rough. Energies are electronic, with no zero-point energy unless they say so. The slab is Mo64, with its lowest 32 atoms held, in a cell of 1.12 nm² by 25 Å, with a dipole correction. Its k-mesh is 2×2 shifted for structures and 3×3 for energies, which are extrapolated from a Gaussian smearing of 0.2 eV. Each energy had a search for lower electronic states. rev-vdW-DF2's also tested for a magnet, and the other methods have spin only where it found one. Wavenumbers are with the slab held still, so by the reduced mass the stretch of a bond to one of its atoms is too low, by up to about half where that atom is much the lighter. Reactants and products are each at their lowest found, and apart, from runs that aren't among those timed here. Atoms count as bonded within 1.22 times the sum of their covalent radii plus 0.1 Å, and hollows of different stacking aren't told apart.", "search": "The learned potential PET-MAD began 18 scans and 40 guesses with the bonds half made, and refined the lowest, which it also tried at 24 other places. Another learned potential climbed from 32 copies of the lowest tops. DFT tried 4 of the lowest paths, and a lower one may exist. Moves between sites and conformers are taken to be faster than the step. One calculator jumped between all these structures, which is the likely cause of any warning on its trajectory's energy.", "known_errors": ["Against 15 barriers of small molecules on Ru, Rh, Ir and NiAl, derived from measurements (three are those of functionals that match molecular beams, one of them RPBE), the mean absolute error was 0.41 eV (46% of the mean size) in rev-vdW-DF2, 0.50 (55%) in r²SCAN+rVV10, 0.35 (39%) in optB88-vdW and 0.16 (18%) in RPBE. On average rev-vdW-DF2 put the 7 from the gas 0.56 eV (77%) too low, the 5 splittings on the surface 0.29 eV (31%) too low and the 3 recombinations 0.28 eV (22%) too high. In rev-vdW-DF2, 29 differences between them of over 0.2 eV (0.87 on average) were 58% off, and 86% had the right sign. So rev-vdW-DF2 missed our pass mark (0.2 eV and 25%, with differences under 50% off and 85% right in sign). RPBE met it. Trends between faces are barely tested. No measured case had a halogen, a precursor or a large ligand, or was on Mo or a silicide.", "A random 162 steps were searched again on PET-MAD alone, about three times as hard and from another seed. In rev-vdW-DF2 its top was over 0.1 eV lower (about 14% of a typical barrier) in 24, and that much higher in 11. Only 10 of the lower ones were converged saddles that lead to the products, and those were at most 0.5 eV lower.", "As a test of the program alone, VASP made r²SCAN+rVV10 single points on the same structures for 1099 steps of smaller fragments without spin. Its barriers differed from our DFT code's by a mean 0.004 eV (0.6% of their mean size), and by at most 0.03."], "outcome": "The top is a saddle that was converged on DFT's forces, with a negative curvature along its mode. DFT relaxations from its two sides gave the structures before and after it. Those could stop at 0.05 eV/Å, so either may be a shelf and no true minimum.", "top_above_the_reactants_eV": {"rev-vdW-DF2": 1.32, "r²SCAN+rVV10": 1.42, "optB88-vdW": 1.33, "RPBE": 1.36, "range": "0.10 eV, 7% of their mean size (0.10 eV without RPBE)"}, "reaction_energy_eV": {"rev-vdW-DF2": 0.92, "r²SCAN+rVV10": 0.94, "optB88-vdW": 0.95, "RPBE": 1.09, "range": "0.17 eV, 17% of their mean size (0.03 eV without RPBE)", "signs": "agree"}, "rates": {"about": "By transition-state theory, at kT/h over the highest in free energy of the top and the two sides, with no tunnelling, diffusion or count of equivalent paths. Where two fragments meet, a constant is per site, and is to be multiplied by both coverages. The adsorbate's atoms vibrate harmonically on a rigid slab, with imaginary modes and those under 50 cm⁻¹ raised to that, which understates the entropy of what is loosely bound.", "°C": [200, 300, 400], "forward": {"rev-vdW-DF2_zero_point_change_to_the_top_eV": -0.12, "rev-vdW-DF2_prefactor_over_the_top_at_300_°C_per_s": "2.5e+12", "log10_rate_constant_per_s": {"rev-vdW-DF2": [-0.4, 1.9, 3.5], "r²SCAN+rVV10": [-1.5, 1.0, 2.7], "optB88-vdW": [-0.5, 1.7, 3.4], "RPBE": [-0.8, 1.5, 3.2], "range": [1.1, 0.9, 0.8], "range_without_RPBE": [1.1, 0.9, 0.8]}}, "backward": {"rev-vdW-DF2_zero_point_change_to_the_top_eV": -0.11, "rev-vdW-DF2_prefactor_over_the_top_at_300_°C_per_s": "6.1e+12", "log10_rate_constant_per_s": {"rev-vdW-DF2": [9.7, 10.2, 10.6], "r²SCAN+rVV10": [8.7, 9.4, 9.9], "optB88-vdW": [9.8, 10.3, 10.7], "RPBE": [11.0, 11.3, 11.6], "range": [2.3, 1.9, 1.7], "range_without_RPBE": [1.1, 0.9, 0.8]}}}, "in_rev-vdW-DF2": {"apart": {"CH3CH2C(O)CCHC*": "C to 3 Mo (×2); C to 2 Mo; C to 1 Mo; O to 2 Mo", "O*": "O to 3 Mo", "CH3CHC(O)CCHC*": "C to 3 Mo; C to 1 Mo (×3); C to 2 Mo; O to 2 Mo", "OH*": "O to 3 Mo"}, "along_the_path": {"before": {"eV_against_the_top_on_the_structures_mesh": -1.16, "parting_C7–H8_Å": 1.1, "forming_H8–O14_Å": 2.62, "bonded": "C to 3 Mo; C to 1 Mo (×2); C to 2 Mo; O to 2 Mo; O to 3 Mo"}, "top": {"eV_against_the_top_on_the_structures_mesh": 0.0, "parting_C7–H8_Å": 1.55, "forming_H8–O14_Å": 1.14, "bonded": "C to 3 Mo; C to 1 Mo (×2); C to 2 Mo; O to 2 Mo; O to 3 Mo"}, "after": {"eV_against_the_top_on_the_structures_mesh": -0.21, "parting_C7–H8_Å": 3.24, "forming_H8–O14_Å": 0.98, "bonded": "C to 3 Mo; C to 1 Mo; C to 2 Mo; O to 2 Mo; O to 3 Mo"}}, "at_the_top": {"bonds_to_the_slab_Å": {"C1–Mo(s)": [2.07, 2.13, 2.17], "C2–Mo(s)": [2.29], "C4–Mo(s)": [2.21, 2.32], "C5–Mo(s)": [2.59], "O6–Mo(s)": [2.11, 2.25], "O14–Mo(s)": [2.09, 2.17, 2.19]}, "own_bonds_Å": {"C1–C2": 1.43, "C2–C4": 1.43, "C4–C5": 1.46, "C5–O6": 1.36, "C5–C7": 1.4, "C7–C10": 1.51, "H8–O14": 1.14}, "bader_charge_e": -2.74, "bader_charges_e": {"C1": -0.83, "C2": -0.11, "C4": -0.46, "C5": 0.47, "O6": -1.13, "C7": -0.12, "C10": 0.04, "O14": -1.15}, "work_function_eV": {"clean": 4.84, "with_it": 4.43}, "d_band_centre_of_the_bonded_atoms_when_clean_eV": -0.21, "largest_move_of_a_slab_atom_Å": 0.13, "wavenumbers_cm-1": "953i 103 115 131 159 222 258 260 290 323 365 380 397 449 482 488 552 584 650 685 808 817 856 1000 1019 1055 1109 1144 1158 1212 1227 1285 1299 1365 1432 1437 1507 2928 2979 2987 3016 3059", "structure_Å": "C1 0.00 0.00 1.36; C2 -0.12 1.15 2.20; H3 0.54 1.28 3.07; C4 -1.01 2.18 1.76; C5 -1.06 3.49 2.40; O6 -1.87 4.40 1.78; C7 -0.25 3.99 3.43; H8 0.69 4.64 2.38; H9 0.36 3.25 3.96; C10 -0.61 5.24 4.20; H11 -1.38 5.04 4.97; H12 0.27 5.66 4.71; H13 -1.02 6.02 3.53; O14 1.05 5.09 1.39; Mo(s) -1.37 -0.86 0.07; Mo(s) 1.42 -0.93 0.08; Mo(s) 0.47 1.66 0.05; Mo(s) -2.33 1.73 0.05; Mo(s) -0.46 4.33 0.02; Mo(s) -3.18 4.30 0.12; Mo(s) 1.33 6.82 0.08; Mo(s) 2.35 4.19 0.02"}}, "run_times": ["a search for a fragment's poses with the learned potential PET-MAD (77 atoms): 397 s on 16 vCPUs (AMD EPYC).", "a search for a step's saddles with the learned potential PET-MAD (78 atoms): 1,367 s on 16 vCPUs (AMD EPYC).", "rev-vdW-DF2 search for a saddle and its ends in our DFT code, with the learned potential PET-MAD choosing the steps, 2 runs (78 atoms): 496 to 1,041 s each on 16 vCPUs (AMD EPYC).", "rev-vdW-DF2 relaxation of a slab in our DFT code (64 atoms): 29 s on 16 vCPUs (AMD EPYC).", "rev-vdW-DF2 single point on a slab in our DFT code, with a search for lower electronic states, 3 runs (64 to 78 atoms): 20 to 357 s each on 16 vCPUs (AMD EPYC).", "r²SCAN+rVV10 single point on a slab in our DFT code, with a search for lower electronic states, 2 runs (64 to 78 atoms): 166 to 214 s each on 16 vCPUs (AMD EPYC).", "optB88-vdW single point on a slab in our DFT code, with a search for lower electronic states, 2 runs (64 to 78 atoms): 41 to 77 s each on 16 vCPUs (AMD EPYC).", "RPBE single point on a slab in our DFT code, with a search for lower electronic states, 2 runs (64 to 78 atoms): 45 to 59 s each on 16 vCPUs (AMD EPYC).", "searches for saddles and their ends with a learned potential, and not DFT (78 atoms): 12 s on one shared H100.", "rev-vdW-DF2 force constants of an adsorbate by finite differences in our DFT code, 3 runs (78 atoms): 437 to 685 s each on 16 vCPUs (AMD EPYC)."]}